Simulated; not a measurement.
{"formula": "SrPdPt2Ge2", "space_group": "P-3m1", "property": "plasma frequency and Fermi velocity", "method": {"name": "r²SCAN", "program": "The DFT code and BoltzTraP2 26.3.1", "known_error": "In our tests on 28 metals, its plasma frequencies missed the measured ones by 13% in the median and were mostly too high, most of all in the magnets Fe and FeSn, at 1.7 and 2.6 times the measured."}, "notes": ["BoltzTraP2 interpolated the bands from 211 irreducible k-points. The sums over the Fermi surface are at 300 K, without spin–orbit coupling. The plasma frequency is Drude's, unscreened. All electrons are taken to have one mean free path λ, which isn't calculated. Correlations that make electrons heavier are left out."], "values": {"plasma_frequency_eV": 5.91, "rms_fermi_velocity_1e5_m_per_s": 8.12, "resistivity_times_mean_free_path_1e-16_ohm_m2": 12.8, "lowest_plasma_frequency_eV": 1.87, "highest_plasma_frequency_eV": 7.12, "resistivity_times_mean_free_path_along_best_axis_1e-16_ohm_m2": 9.05, "resistivity_times_mean_free_path_along_worst_axis_1e-16_ohm_m2": 70.0}, "structure": {"cell": {"a": 4.303, "c": 7.23}, "sites": [["Sr", "1a", 0, 0, 0], ["Pd", "1b", 0, 0, 0.5], ["Pt", "2d", "1/3", "2/3", 0.3189], ["Ge", "2d", "1/3", "2/3", 0.6875]], "relaxed_in": "r²SCAN", "starting_structure": "a calculated one from the Alexandria database"}, "ground_state": {"method": "r²SCAN", "program": "dft", "energy_above_hull_meV_per_atom": 11, "magnetic_order": "none"}, "notes_on_the_results": {"notes": ["The plasma frequency is 7.12 eV in the ab plane and 1.87 along c, with a root mean square of 5.91. On their own k-mesh, these sums have 0.39 states per eV and atom at the Fermi level.", "The resistivity times λ is 9.05 × 10⁻¹⁶ Ω m² in the ab plane and 70.0 along c, with a harmonic mean of 12.8."]}, "run_times": {"this_property": ["r²SCAN single point with band energies, 2 runs (6 atoms, 450 k-points): 14 s (bands at 94 k-points) and 20 s (bands at 211 k-points) on 4 vCPUs (AMD EPYC).", "r²SCAN single point with band energies (6 atoms, 450 k-points, bands at 320 k-points): 9 s on 16 vCPUs (AMD EPYC).", "BoltzTraP2, band interpolation and Boltzmann transport, 2 runs (6 atoms, 4 bands): 9 s (94 irreducible k-points) and 9 s (211 irreducible k-points) on 4 vCPUs (AMD EPYC).", "Together these used 5.9 vCPU-minutes."]}}